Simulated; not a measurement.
{"material": "amorphous Ge₁₄Sb₉Te₇₁Se₆", "family": "selector and phase-change alloys", "design": {"base": "Te", "second": "Sb", "second_percent": 9, "third": "Ge", "third_percent": 14, "fourth": "Se", "fourth_percent": 6}, "nominal_atomic_percent": {"Ge": 14.0, "Sb": 9.0, "Se": 6.0, "Te": 71.0}, "method": "One cell of this glass, which learned potentials quenched from the melt and DFT then relaxed. One cell's values scatter about the glass's. The melts were cooled under a load, which was chosen to bring six trial glasses near their measured densities. So fast a quench leaves more disorder than a real glass has, and the composition may really crystallise or unmix. VASP then calculated the cells in r²SCAN+rVV10 at one k-point, without spin. A cell counts as relaxed if no force is over 0.15 eV/Å. A learned potential proposes how the ions follow a strain or a field, and directions in which it slides are pinned. That can leave one cell's modulus a fifth too high. The moduli are Voigt's averages, an upper bound. Neighbours are counted within 0.4 Å of the sum of their covalent radii but not across four-membered rings, and their means are over the atoms. The mean bond length averages each kind of bond's median. The formation energy is from the elements' crystals and molecules, whose runs had their own cutoff and k-meshes, with no correction. The electrons' responses are plain r²SCAN's. The spectrum is of independent electrons on a finer mesh, with the empty bands raised by HSE06's shift. Tauc's line is fitted where α is 100,000 to 400,000 per cm. The index is at 1550 nm, from that spectrum alone. The index leaves out the defects' absorption, below the Tauc gap or under 0.25 eV in r²SCAN. A nearly gapless cell's index can be a fifth from the others'.", "check_against_measurements": {"summary": "Against measurements on chalcogenide films and glasses, this method's mean error, and its root-mean-square error in a change, were: density 3% low and 4% (32 cases, and 1 with no value); Young's modulus 14% low and 20% (32 cases); index 7% high and 11% (18 cases); dielectric constant κ 4% high and 24% (8 cases, and 2 with no value); Tauc gap 22% low and 29% (27 cases). Over amorphous materials of all sorts, they were 1% high and 2% for 50 bond lengths, and 1% high and 13% for 53 coordination numbers. Between like materials the Tauc gap did no better than predicting no change. There were too few cases to judge dielectric constant κ. No formation energy or thermal conductivity was compared.", "properties": {"density": {"bar": "met", "least_change_taken_as_resolved": "10%"}, "Young's modulus": {"bar": "missed, with an error in a change of 20%, against a bar of 13% and 44% for predicting no change", "least_change_taken_as_resolved": "22%"}, "refractive index": {"bar": "missed, with an error in a change of 11%, against a bar of 3.5% and 22% for predicting no change", "least_change_taken_as_resolved": "13%"}, "mean bond length": {"bar": "missed, with an error in a change of 2.7% among films, against a bar of 2% and 22% for predicting no change", "least_change_taken_as_resolved": "4%"}, "mean coordination number": {"bar": "missed, with an error in a change of 13% (15% among films), against a bar of 10% and 69% for predicting no change", "least_change_taken_as_resolved": "17%"}}, "failed": {"Tauc gap, between like materials": "an error in a change of 29%, against a bar of 9% and 24% for predicting no change"}}, "atoms_in_the_cell": {"Ge": 14, "Sb": 10, "Se": 6, "Te": 72}, "density_g_per_cm3": 5.476, "youngs_modulus_gpa": 17.556, "mean_coordination": 2.529, "mean_bond_length_angstrom": 2.743, "formation_energy_ev_per_atom": 0.039, "refractive_index": 4.312, "tauc_gap_ev": 0.691, "bulk_modulus_gpa": 13.341, "shear_modulus_gpa": 6.854, "hse06_gap_between_levels_at_gamma_ev": 0.994, "failures": ["It gave no response to a field. The electrons didn't reach self-consistency."], "structure_from_the_learned_potential": {"cubic_cell_side_angstrom": 15.056, "positions_angstrom": {"Ge": [[6.231, 8.226, 1.139], [7.481, 1.519, 14.951], [9.685, 4.435, 0.048], [4.765, 13.573, 14.486], [13.338, 4.283, 4.811], [9.131, 10.363, 11.379], [9.476, 6.29, 8.171], [13.862, 4.868, 11.603], [9.561, 8.351, 14.026], [12.141, 14.013, 3.051], [6.624, 3.868, 8.457], [8.192, 9.159, 6.184], [13.375, 14.131, 14.83], [0.549, 9.37, 5.206]], "Sb": [[8.633, 13.315, 2.361], [4.196, 13.053, 10.098], [0.434, 13.596, 6.133], [0.28, 0.906, 2.335], [13.594, 3.697, 0.518], [8.733, 12.937, 8.734], [2.204, 4.155, 10.112], [5.777, 7.421, 9.78], [5.442, 10.128, 12.619], [5.284, 12.717, 6.024]], "Se": [[4.591, 5.383, 8.661], [12.177, 0.575, 1.159], [10.107, 8.181, 11.685], [9.999, 14.822, 3.902], [14.954, 2.975, 10.759], [7.218, 10.64, 9.998]], "Te": [[0.046, 13.274, 1.525], [14.269, 0.191, 12.726], [6.183, 14.52, 3.102], [1.724, 11.406, 4.162], [8.242, 3.028, 1.834], [6.265, 12.875, 12.49], [11.316, 4.379, 11.634], [2.933, 0.239, 11.315], [14.116, 11.686, 12.347], [11.38, 5.521, 1.9], [0.7, 5.546, 8.083], [8.097, 5.518, 10.243], [13.784, 8.975, 12.94], [2.364, 13.246, 13.626], [7.969, 5.199, 6.308], [14.985, 14.907, 8.734], [2.925, 8.64, 9.751], [2.799, 0.323, 5.859], [10.109, 8.804, 7.929], [9.53, 2.837, 6.924], [11.688, 4.936, 8.159], [4.465, 3.878, 13.763], [0.272, 4.879, 3.191], [5.968, 14.472, 8.186], [0.402, 9.851, 14.999], [2.521, 4.174, 0.696], [1.828, 3.127, 4.892], [14.555, 5.803, 13.941], [13.587, 0.486, 4.871], [14.366, 2.719, 6.67], [1.936, 12.318, 8.415], [10.818, 14.538, 7.133], [12.86, 11.908, 6.818], [6.947, 1.277, 10.936], [4.126, 3.301, 3.117], [11.835, 12.231, 13.963], [4.042, 10.618, 7.568], [7.69, 6.626, 14.691], [3.963, 9.091, 3.856], [8.43, 10.702, 13.942], [4.24, 9.627, 0.104], [10.955, 11.869, 10.33], [4.72, 6.587, 12.804], [11.64, 11.525, 2.102], [12.264, 0.076, 9.422], [11.476, 8.241, 0.649], [12.582, 6.523, 5.907], [2.714, 10.844, 11.828], [7.581, 1.338, 5.486], [13.713, 8.532, 3.513], [3.261, 1.808, 8.853], [14.438, 9.681, 7.487], [11.516, 2.633, 13.821], [2.712, 14.699, 3.138], [7.863, 3.055, 12.827], [0.66, 7.757, 1.7], [11.293, 10.524, 4.84], [11.458, 3.07, 3.546], [0.858, 1.966, 14.43], [4.891, 1.056, 0.07], [5.219, 12.202, 1.651], [8.86, 14.397, 14.778], [7.668, 9.99, 2.43], [9.169, 8.18, 3.894], [2.373, 7.528, 5.541], [2.093, 6.98, 11.894], [6.066, 7.833, 6.872], [14.345, 6.965, 10.051], [7.988, 11.748, 5.769], [5.313, 2.828, 5.826], [5.143, 6.681, 2.872], [9.209, 14.61, 11.011]]}}, "structure_relaxed_by_dft": {"cubic_cell_side_angstrom": 15.337, "positions_angstrom": {"Ge": [[6.317, 8.641, 1.236], [7.621, 1.722, 15.286], [9.87, 4.576, 0.2], [4.977, 13.967, 14.606], [13.683, 4.435, 4.809], [9.184, 10.516, 11.583], [9.46, 6.093, 7.982], [14.04, 5.045, 11.929], [9.656, 8.634, 14.361], [12.552, 14.326, 3.079], [6.393, 3.983, 8.523], [8.213, 9.348, 6.459], [13.972, 13.979, 14.876], [0.693, 9.484, 5.349]], "Sb": [[9.203, 13.603, 1.973], [4.266, 13.434, 10.202], [0.525, 13.451, 6.341], [0.654, 0.464, 2.26], [13.832, 3.641, 0.677], [9.049, 13.417, 8.904], [1.846, 4.218, 10.109], [6.313, 7.402, 10.307], [5.687, 10.456, 12.702], [5.38, 13.053, 6.395]], "Se": [[4.683, 5.578, 9.457], [12.809, 0.171, 0.984], [10.089, 8.307, 12.022], [10.412, 14.992, 3.824], [14.882, 3.128, 10.834], [7.241, 10.733, 10.241]], "Te": [[0.483, 12.964, 1.059], [14.63, 0.177, 12.923], [6.833, 14.5, 3.054], [1.732, 11.673, 4.348], [8.414, 3.137, 1.958], [6.46, 13.218, 12.556], [11.483, 4.605, 12.211], [3.494, 0.562, 11.695], [13.712, 11.074, 12.258], [11.608, 5.586, 2.052], [0.715, 5.369, 7.747], [8.435, 5.395, 10.265], [13.56, 8.373, 13.401], [2.515, 14.028, 13.67], [7.419, 5.452, 6.351], [15.233, 0.093, 8.869], [3.146, 8.677, 10.263], [2.729, 15.304, 6.014], [10.185, 8.613, 8.009], [8.44, 2.621, 6.157], [11.624, 4.686, 7.782], [4.746, 3.977, 13.997], [0.331, 5.266, 3.277], [5.996, 15.007, 8.38], [0.096, 9.97, 14.969], [2.56, 4.474, 0.41], [1.693, 2.864, 4.027], [14.93, 5.7, 14.346], [14.231, 0.225, 4.644], [14.834, 3.055, 6.74], [1.406, 13.029, 9.132], [11.256, 14.615, 7.334], [13.151, 11.763, 7.197], [7.27, 1.21, 11.266], [4.007, 3.562, 2.64], [12.108, 12.373, 14.047], [4.138, 11.206, 8.04], [7.85, 6.924, 15.246], [4.465, 9.352, 4.359], [8.568, 11.013, 14.168], [4.359, 9.965, 0.057], [10.977, 11.708, 10.161], [4.918, 6.746, 13.467], [13.081, 11.767, 2.897], [12.516, 0.15, 9.665], [11.643, 8.482, 0.639], [12.712, 6.535, 5.997], [2.956, 11.04, 11.834], [5.95, 1.947, 5.191], [14.405, 8.424, 3.472], [3.178, 1.905, 8.977], [14.839, 9.539, 7.638], [11.701, 2.707, 14.232], [3.037, 14.63, 3.341], [7.842, 3.238, 13.095], [1.172, 8.416, 1.621], [11.605, 10.819, 5.073], [11.834, 3.103, 3.586], [0.69, 2.064, 14.584], [5.082, 1.081, 0.162], [5.452, 12.495, 1.459], [9.16, 15.036, 14.847], [7.756, 10.361, 2.631], [9.025, 8.405, 4.129], [2.648, 7.787, 5.765], [2.355, 7.058, 12.354], [6.136, 8.023, 7.403], [14.447, 7.315, 10.729], [8.127, 11.941, 6.149], [4.209, 3.508, 6.703], [5.207, 7.057, 2.964], [9.692, 15.186, 11.177]]}}, "run_times": ["melt and quench on a learned NEP in LAMMPS, and an anneal on PET-MAD-S 1.6, 6 runs (97 to 102 atoms): 889 to 994 s each on 4 vCPUs (AMD EPYC).", "r²SCAN+rVV10 relaxation in VASP, 6 runs (97 to 102 atoms): 873 to 4,333 s each on 16 vCPUs (AMD EPYC, Intel Xeon).", "r²SCAN response to a field in VASP (97 atoms): 2,963 s on 16 vCPUs (AMD EPYC).", "r²SCAN+rVV10 force constants in VASP (97 atoms): 726 s on 16 vCPUs (AMD EPYC).", "r²SCAN+rVV10 elastic constants in VASP, 6 runs (97 to 102 atoms): 1,156 to 1,760 s each on 16 vCPUs (AMD EPYC, Intel Xeon).", "HSE06 levels in VASP, 4 runs (97 to 102 atoms): 239 to 347 s each on 16 vCPUs (AMD EPYC).", "r²SCAN optical spectrum in VASP, 4 runs (97 to 102 atoms): 786 to 926 s each on 16 vCPUs (AMD EPYC).", "r²SCAN response to a field in VASP, with no result, 3 runs: 121 to 8,214 s each on 16 vCPUs (AMD EPYC, Intel Xeon)."]}